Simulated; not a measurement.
{"formula": "Sr2Ni(BO3)2", "space_group": "C2/m", "property": "relaxed structure and formation energy", "method": {"name": "r²SCAN+U (U = 2.4 eV on Ni)", "program": "dft", "known_error": "On oxides and halides with a U in our tests, it missed measured formation enthalpies by 0.03 eV per atom and volumes by 1% on average. Its competing phases and elements may have used any of our builds. Put on one zero, their energies agreed within 0.13 meV per atom in nine of ten, but about one magnetic run in fifty ended in another state."}, "notes": ["A learned potential took the relaxation's first steps, and DFT finished it. No distortion of lower symmetry was looked for, except any that an order of spins or orbitals brings, so the crystal may be unstable against one.", "The hull is built from a list of measured and predicted phases of these elements, in the same method. Most of those were relaxed by a learned potential and then loosely by DFT, which in a few left the potential's cell as it was.", "The energies of the metals with a U, and of O₂, F₂ and Cl₂, each have a shift that is fitted to measured formation enthalpies.", "A label such as O1 counts that element's sites, in the structure's order.", "The formation energy is relative to fcc Sr (ferromagnetic in r²SCAN, unlike the real metal; the moments lower that metal by about 8 meV per Sr atom), Ni's fitted energy, α-rhombohedral B and O₂'s fitted energy.", "Our list of phases has no other structure of this formula, so none was compared.", "Its gap is called direct or indirect in the zone of the magnetic cell, which is twice as large as the crystal's primitive cell and folds its bands.", "In our tests on oxides of divalent Mn or Ni, the gap in r²SCAN with a U was mostly too narrow, by up to 1.8 eV.", "r²SCAN+U can choose the wrong magnetic order, or give one to a crystal that really has none."], "values": {"formation_energy_eV_per_atom": -2.769, "energy_above_hull_meV_per_atom": 1, "band_gap_eV": 4.11, "gap_is_direct": false, "least_direct_gap_eV": 4.19, "density_g_per_cm3": 4.71, "volume_Å3_per_atom": 11.27, "magnetic_order": "antiferromagnetic", "kind_of_order_is_decided_in_this_method": true, "net_moment_μB_per_formula_unit": 0.0, "dimensions_of_bonding": 3, "is_polar": false, "nearest_neighbours_Å": {"B–O": 1.37, "Ni–O": 2.07, "Sr–O": 2.57}, "neighbours": {"Sr": "9 O at 2.57 to 2.70 Å [3 more O at 3.48 to 3.56 Å]", "Ni": "6 O (4 at 2.07 and 2 at 2.16 Å) [NiO₆ octahedron, angles 83 to 97°]", "B": "3 O (1 at 1.37 and 2 at 1.39 Å)", "O1": "1 B at 1.37 Å, 1 Ni at 2.16 Å (B–O–Ni 173°) and 3 Sr (1 at 2.67 and 2 at 2.70 Å)", "O2": "1 B at 1.39 Å, 1 Ni at 2.07 Å (B–O–Ni 127°) and 3 Sr (1 at 2.57, 1 at 2.64 and 1 at 2.65 Å)"}, "shortest_distances_of_other_pairs_Å": {"Sr–B": 2.99, "Sr–Ni": 3.25, "Sr–Sr": 3.36}, "lowest_mixture_of_other_formulas": [{"formula": "Sr3(BO3)2", "space_group": "R-3c", "share_of_atoms": 0.5, "formation_energy_eV_per_atom": -3.178, "structure_is_from": "the Materials Project"}, {"formula": "SrB2O4", "space_group": "P2_1/c", "share_of_atoms": 0.318, "formation_energy_eV_per_atom": -3.008, "structure_is_by_analogy": true}, {"formula": "NiO", "space_group": "Fm-3m", "share_of_atoms": 0.182, "formation_energy_eV_per_atom": -1.234, "structure_is_from": "the Materials Project"}], "energy_above_that_mixture_meV_per_atom": 1}, "structure": {"cell": {"a": 9.036, "b": 5.121, "c": 6.069, "beta": 118.04}, "sites": [["Sr", "4i", 0.2084, 0, 0.6859], ["Ni", "2a", 0, 0, 0], ["B", "4i", 0.4388, 0, 0.2348], ["O", "4i", 0.2706, 0, 0.1617], ["O", "8j", 0.0267, 0.2681, 0.271]], "relaxed_in": "r²SCAN+U (U = 2.4 eV on Ni)", "before_relaxation": {"source": "a calculated one from the Open Quantum Materials Database", "space_group": "C2/m", "cell": {"a": 9.012, "b": 5.123, "c": 6.006, "beta": 118.24}, "sites": [["Sr", "4i", 0.2099, 0, 0.6843], ["Ni", "2a", 0, 0, 0], ["B", "4i", 0.4368, 0, 0.2368], ["O", "4i", 0.2679, 0, 0.1662], ["O", "8j", 0.025, 0.2675, 0.2708]]}}, "notes_on_the_results": {"notes": ["Through its 9 O, Sr shares faces with 1 Sr and 1 Ni, edges with 4 Sr, 3 Ni and 3 B, and corners with 6 Sr and 3 B. Through its 6 O, Ni shares faces with 2 Sr, edges with 6 Sr, and corners with 6 B. Through its 3 O, B shares edges with 3 Sr, and corners with 3 Sr and 3 Ni.", "The SrB₂O₄ in the mixture lies 7 meV per atom below a measured form, which is in space group Pbcn (COD 2004652).", "Occupations of the d shells' natural orbitals, out of 1 for each spin, with U = 2.4 eV on Ni: Ni, majority 1.00 × 4, 0.99 and minority 1.00 × 3, 0.15, 0.10."]}, "run_times": {"relaxation_and_ground_state": ["The learned potential PET-OMat, first guess at the structure, which DFT may not use (11 atoms): 10 s on 4 vCPUs (AMD EPYC).", "r²SCAN+U single point, 11 runs: from 5 s (11 atoms, 48 k-points, light settings) to 14 s (22 atoms, 24 k-points, spin-polarised, light settings) on 4 vCPUs (AMD EPYC), summing to 1.9 min.", "r²SCAN+U single point, 3 runs (spin-polarised): from 11 s (11 atoms, 320 k-points) to 21 s (22 atoms, 160 k-points) on 16 vCPUs (AMD EPYC), summing to 45 s.", "r²SCAN+U relaxation (11 atoms, 72 k-points, spin-polarised, 5 steps): 9 s on 16 vCPUs (AMD EPYC).", "r²SCAN+U single point with band energies, 3 runs (22 atoms, 160 k-points, spin-polarised): from 29 s (bands at 61 k-points) to 45 s (bands at 145 k-points) on 16 vCPUs (AMD EPYC), summing to 1.8 min.", "Together these used 51 vCPU-minutes."]}}